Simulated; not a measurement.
{"formula": "Sr2YAgS4", "space_group": "P2/m", "property": "effective masses", "method": {"name": "r²SCAN without spin–orbit coupling or phonons, as the bare bands' conductivity masses, averaged over each edge's carriers at 300 K", "program": "The DFT code and BoltzTraP2 26.3.1", "known_error": "In our tests against HSE06 with spin–orbit coupling, r²SCAN's mean masses were 8% off for the electrons of 12 semiconductors and 13% off for the holes of nine, which were mostly too light."}, "notes": ["A carrier's mass is the harmonic mean over directions.", "The distance to the next band is the least at one k-point, among the states within 0.1 eV of the edge.", "Coordinates of k are in the reciprocal axes of the conventional cell.", "The remaining notes are on the crystal's structure and ground state.", "r²SCAN puts Cu's and Ag's filled d levels too high, so such a compound's gap is typically 0.6 to 1.1 eV too narrow, and can close."], "structure": {"cell": {"a": 7.058, "b": 4.121, "c": 7.118, "beta": 109.71}, "sites": [["Ag", "1a", 0, 0, 0], ["Sr", "1e", 0.5, 0.5, 0], ["Sr", "1g", 0.5, 0, 0.5], ["Y", "1f", 0, 0.5, 0.5], ["S", "2m", 0.2318, 0, 0.7334], ["S", "2n", 0.2303, 0.5, 0.2542]], "relaxed_in": "r²SCAN", "starting_structure": "a calculated one from the Alexandria database"}, "values": {"electron_mass_mₑ": 0.51, "electron_masses_by_direction_mₑ": {"along b": 0.33, "along [101]": 0.38, "along [10−1]": 7.8}, "electron_density_of_states_mass_mₑ": 0.91, "effective_density_of_conduction_states_at_300_K_per_cm3": 2.2e+19, "conduction_bottom_at": "Γ", "distance_to_the_next_conduction_band_eV": 1.44, "hole_mass_mₑ": 0.73, "hole_masses_by_direction_mₑ": {"along b": 0.4, "along [101]": 0.71, "at 2° from [10−1]": 5.4}, "hole_density_of_states_mass_mₑ": 1.1, "effective_density_of_valence_states_at_300_K_per_cm3": 2.8e+19, "valence_top_at": "zone-boundary point k = (0, 0, 0.5)", "distance_to_the_next_valence_band_eV": 0.34}, "ground_state": {"method": "r²SCAN", "program": "dft", "energy_above_hull_meV_per_atom": 80, "magnetic_order": "none"}, "run_times": {"this_property": ["r²SCAN single point with band energies, 2 runs (8 atoms, 54 k-points): 9 s (bands at 14 k-points) and 17 s (bands at 78 k-points) on 4 vCPUs (AMD EPYC).", "r²SCAN single point with band energies, 4 runs (8 atoms, 54 k-points): from 8 s to 9 s (both of those: bands at 320 k-points) on 16 vCPUs (AMD EPYC), summing to 35 s.", "BoltzTraP2, band interpolation and Boltzmann transport (8 atoms, 3 bands, 601 irreducible k-points): 33 s on 4 vCPUs (AMD EPYC).", "Together these used 13 vCPU-minutes."]}}